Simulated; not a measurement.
{"formula": "Ba2ZnGa4Al3", "space_group": "P-4m2", "property": "electron–phonon coupling and superconductivity", "method": {"name": "Harmonic phonons and their coupling to the electrons by linear response in r²SCAN, without spin–orbit coupling, and then the isotropic Eliashberg equations, with an assumed μ* of 0.13, the conventional value (arXiv:cond-mat/9604124), which we take at the phonons' root mean square energy", "program": "dft", "known_error": "In our tests on 39 superconductors it gave 0.3 to 5.5 times the measured transition temperature, and typically 1.3 times, on 20 its λ was typically 1.5 times the value inferred from experiment, and a few metals that hardly superconduct, or don't, got transitions of up to 12 K."}, "notes": ["The mesh of phonons stands for a supercell 13 Å wide. The electrons' smearing of 0.4 eV, with which the phonons were calculated, can hide a weak charge-density wave. For the sums over the Fermi surface, the phonons and their coupling were interpolated onto a much denser mesh.", "A transition temperature of zero means that none was found down to 0.1 K.", "Our own script gets the gap at 0 K, which is Δ and not 2Δ, from the isotropic transition by Mitrović's fit, the coherence length from that gap, and the penetration depth from λ and the plasma energy, as means over directions for a crystal without defects."], "caution": "Some of these results are doubtful; see the notes after them.", "structure": {"cell": {"a": 4.533, "c": 10.953}, "sites": [["Ba", "2g", 0, 0.5, 0.2493], ["Zn", "1a", 0, 0, 0], ["Ga", "1c", 0.5, 0.5, 0.5], ["Ga", "1d", 0, 0, 0.5], ["Ga", "2g", 0, 0.5, 0.8715], ["Al", "1b", 0.5, 0.5, 0], ["Al", "2g", 0, 0.5, 0.6287]], "relaxed_in": "r²SCAN", "starting_structure": "a calculated one from the Alexandria database"}, "values": {"electron_phonon_coupling_lambda": 0.38, "lambda_by_the_element_that_moves": {"Ba": 0.08, "Zn": 0.05, "Ga": 0.16, "Al": 0.09}, "three_lowest_branches_share_of_lambda_percent": 19, "most_strongly_coupled_share_of_the_zone_that_gives_half_of_lambda_percent": 34, "superconducting_temperature_K": 0.15, "superconducting_temperature_at_other_mu_star_K": {"0.10": 0.4, "0.16": 0}, "superconducting_temperature_anisotropic_K": 0.14, "superconducting_temperature_by_mcmillans_formula_K": 0.18, "superconducting_temperature_by_allen_and_dynes_formula_K": 0.18, "superconducting_gap_meV": 0.023, "london_penetration_depth_nm": 60, "coherence_length_nm": 4700, "sommerfeld_coefficient_with_phonon_enhancement_mJ_per_K2_per_mol_of_formula_units": 8.8, "states_of_both_spins_at_fermi_level_per_eV_per_atom": 0.27, "plasma_energy_eV": 3.9, "root_mean_square_fermi_speed_1e6_m_per_s": 0.69, "coupling_weighted_logarithmic_mean_phonon_energy_meV": 14, "coupling_weighted_root_mean_square_phonon_energy_meV": 18, "lambda_times_mean_square_phonon_energy_meV2": 120, "phonon_energy_below_which_half_of_lambda_lies_meV": 14, "highest_phonon_energy_meV": 35}, "ground_state": {"method": "r²SCAN", "program": "dft", "energy_above_hull_meV_per_atom": 18, "magnetic_order": "none"}, "notes_on_the_results": {"notes": ["The anisotropic transition temperature is from equations that let the gap vary over the Fermi surface, and follow the density of states away from the Fermi level. At a quarter of that temperature, the middle 90% of the states at the Fermi level have gaps of 0.018 to 0.024 meV, a spread of 30% of their mean. With a transition under 1 K, that spread is unsure, and isn't among the values.", "With an eighth of the points on the mesh for the Fermi surface, λ comes out within 1%, and the transition within 0.1 K. The full mesh's density of states is within 3% of the converged one. The phonons' own mesh wasn't refined. At q = (0, 0, 0.5), q = (0.5, 0, 0.5) and q = (0.5, 0.5, 0.5) in the reciprocal axes of the cell that is given, where a distortion would double the primitive cell, the phonons are merely interpolated, so an instability there could be missed."]}, "run_times": {"this_property": ["r²SCAN single point, 2 runs (10 atoms): 11 s (75 k-points) and 24 s (384 k-points) on 4 vCPUs (Intel Xeon).", "r²SCAN relaxation, 2 runs (10 atoms, 5 steps): 15 s (192 k-points) and 17 s (384 k-points) on 16 vCPUs (Intel Xeon).", "r²SCAN DFPT electron–phonon coupling with its ground state, Boltzmann resistivity and Eliashberg equations (10 atoms, 216 k-points, 8-point q-mesh, 4,096-point fine k- and q-mesh): 41 min on 60 vCPUs (Intel Xeon).", "Together these used 41 vCPU-hours."]}}